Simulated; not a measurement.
{"title": "the dangling bond of (*Si)₂(*SiF)Si• taking F from C₂F₆, on Si(100)-(2×1), with one F on each dimer atom", "sort": "a dangling bond's halogenation", "process": "chemical etching, by neutral molecules or atoms in a vacuum, with no ions, light or solvent", "equation": "(*Si)₂(*SiF)Si• + C₂F₆(g) → (*Si)₂(*SiF)SiF + CF₃(CF₂)(g)", "notation": "A star marks an atom that is bound to the rest of the solid, a dot a dangling bond, and (g) one molecule or atom in the gas.", "surface": "Si(100)-(2×1), with one F on each dimer atom. On the reacting Si atom, F was taken off, which leaves a dangling bond.", "molecules": ["C₂F₆, hexafluoroethane"], "series": [{"series": "A dangling bond takes a halogen from a molecule (the surface: Si(100)-(2×1), with one F on each dimer atom; the site: 1; the atom's end groups: none; the atom's bonds to the solid: 3)", "what_changes": "the etchant", "here": "C₂F₆"}, {"series": "A dangling bond takes a halogen from a molecule (the etchant: C₂F₆; the atom's end groups: none; the atom's bonds to the solid: 3)", "what_changes": "the surface and its site", "here": "Si(100)-(2×1), with one F on each dimer atom; site 1; (*Si)₂(*SiF)Si"}], "method": {"slab": "The slab was cut from the bulk crystal, with 7 atomic layers and an H-capped back. The lowest 2 layers and their H are held. For this record DFT relaxed all but the 32 held atoms of the slab's 79 (Si₅₆H₁₆F₇), in a periodic cell of 10.87 by 10.87 Å at 90° (1.18 nm²) that is 27.5 Å high.", "dft": "Plane-wave PAW DFT, with a cutoff of 570 eV (around which the plane waves fade out), a 2×2 mesh of k-points shifted from Γ by 0.5 and 0.5 of a step, Gaussian smearing of 0.01 eV and a dipole correction. Each gas is one molecule in a box, at the same cutoff. Structures were converged on r²SCAN+rVV10's own forces, to 0.03 eV/Å unless a doubt says otherwise, by our optimiser, in which a learned potential only chooses the next point. Each energy is then a single point with a search for lower electronic states, magnetic ones included. The values in HSE06-D3(BJ), rev-vdW-DF2 and RPBE are such single points on r²SCAN+rVV10's structures, and not those methods' own minima or saddles. RPBE has no dispersion term, so can put a state that dispersion binds, as it does a large adsorbed molecule, far too high.", "search": "Paths were searched with the potential PET-MAD (PET-MAD-S 1.6, learned from r²SCAN without spin), with D3(BJ) added. From 1 choice of reacting atoms it relaxed 112 poses with the bonds half made, tried to climb from 16 of them to saddles, and drove the bonds from 10 other starts, and found 26 paths, repeats included. 4 of the lowest paths were then tried in DFT. The record gives one that runs downhill from the gas if there is one, and otherwise the lowest, preferring those without side reactions. Each saddle has a negative curvature in DFT, and was followed down on both sides. A lower path, or another reaction altogether, may exist. Any barrier between the gas and the path's start wasn't searched for in DFT. Beside those counts, a second search from 40 new starts, with another learned potential, offered DFT one further path. The lowest product was also sought by a second search, from new starts.", "clusters": "A value “on a cluster” is the slab's in HSE06-D3(BJ), plus the named method's less HSE06-D3(BJ)'s on C2H9F6Si4, which is cut from each structure around the reacting atoms, with H on its 9 cut bonds. A gas is its own cluster. Those runs are the DFT code's, all-electron and scalar-relativistic, with the functionals in x2c-TZVPPall with added diffuse functions, and with no counterpoise correction. CCSD(T) is on restricted Hartree–Fock orbitals, with a frozen core and frozen natural orbitals, in x2c-TZVPPall, and MP2 adds the step to x2c-QZVPPall with diffuse functions, without extrapolating. Whatever the cluster leaves out, such as most of a molecule's binding by dispersion, stays the hybrid's. As a test of the cut, the change from r²SCAN+rVV10 to HSE06-D3(BJ) in the barrier differs by 0.03 eV between cluster and slab, or 3% of that value.", "zero_point_terms": "They are harmonic, from the vibrations of 12 atoms at and around the reacting bonds, with all the others held.", "warnings": "The optimiser's points go through the program's interface for dynamics, which can warn of a trajectory's energy whenever the search jumps to an unrelated structure. A real change of electronic state at a given structure shows against its single point, and is then listed as a doubt."}, "known_errors": ["For five abstractions of H from silanes and germane by H or Br atoms in the gas, whose measured activation energies are 0.03 to 0.22 eV, r²SCAN+rVV10 and HSE06-D3(BJ) gave no barrier, and CCSD(T) on r²SCAN+rVV10's paths was 67% too low, so all missed our mark.", "In a random 44 steps with a whole barrier, a harder search from another seed moved that by a mean 0.04 eV (3%), and lowered no highest saddle by over 0.05 eV, but in two it found only a barrier 0.3 or 0.5 eV (5 or 48%) higher. Of eight with a partial or stray path, it lowered one by 1.05 eV (75% of those barriers' mean). Of 11 with no barrier, it gave a saddle in one. ", "Energies are electronic ones, extrapolated to no smearing, with no zero-point, thermal or entropy terms and no spin–orbit coupling. They hold for this slab and coverage, and the slab's size wasn't varied for this case."], "doubts": ["Semilocal DFT spreads an unpaired electron too widely, which usually lowers a radical's barriers, and can remove them."], "reacting_bonds": {"mechanism_searched": "The reacting Si atom takes F from the molecule, whose rest leaves as a radical.", "site_and_mechanism": "directly", "bonds_to_form": ["Si49–F80"], "bonds_to_break": ["F80–C81"]}, "outcome": "One saddle was found on the path.", "values": [{"quantity": "barrier", "definition": "The energy of the saddle less that of the path's start.", "eV": {"r²SCAN+rVV10": 1.07, "CCSD(T) on a cluster": null, "HSE06-D3(BJ)": 1.3, "rev-vdW-DF2": 0.86, "RPBE": 0.95, "ωB97M-V on a cluster": 1.4}, "agreement": "The slab's 3 methods with dispersion span 0.44 eV, or 41% of r²SCAN+rVV10's value.", "zero_point_term_to_add_eV": {"r²SCAN+rVV10": -0.07}}, {"quantity": "saddle's energy from the gas", "definition": "The energy of the saddle less that of the reactants apart. It's negative where the saddle lies below the gas's level.", "eV": {"r²SCAN+rVV10": 0.73, "CCSD(T) on a cluster": null, "HSE06-D3(BJ)": 1.09, "rev-vdW-DF2": 0.63, "RPBE": 1.21, "ωB97M-V on a cluster": 1.19}, "agreement": "The slab's 3 methods with dispersion agree on the sign, and span 0.46 eV, or 63% of r²SCAN+rVV10's value. RPBE, without dispersion, has the same sign as r²SCAN+rVV10.", "zero_point_term_to_add_eV": {"r²SCAN+rVV10": -0.05}}, {"quantity": "reverse barrier", "definition": "The energy of the saddle less that of the path's end.", "eV": {"r²SCAN+rVV10": 1.43, "CCSD(T) on a cluster": null, "HSE06-D3(BJ)": 1.54, "rev-vdW-DF2": 1.17, "RPBE": 1.34, "ωB97M-V on a cluster": 1.71}, "agreement": "The slab's 3 methods with dispersion span 0.37 eV, or 26% of r²SCAN+rVV10's value.", "zero_point_term_to_add_eV": {"r²SCAN+rVV10": -0.01}}, {"quantity": "largest rise", "definition": "Each method's own largest rise from one state to a later one, between the reactants and the products, among the states that it calculated. In r²SCAN+rVV10 it's from the path's start to the saddle.", "eV": {"r²SCAN+rVV10": 1.07, "CCSD(T) on a cluster": null, "HSE06-D3(BJ)": 1.3, "rev-vdW-DF2": 0.86, "RPBE": 1.21, "ωB97M-V on a cluster": 1.4}, "agreement": "The slab's 3 methods with dispersion span 0.44 eV, or 41% of r²SCAN+rVV10's value.", "zero_point_term_to_add_eV": {"r²SCAN+rVV10": -0.07}}, {"quantity": "adsorption energy", "definition": "The energy of the path's start less that of the reactants apart. It's negative where the gas binds, before it reacts. Only places near the reacting sites were searched.", "eV": {"r²SCAN+rVV10": -0.34, "CCSD(T) on a cluster": -0.2, "HSE06-D3(BJ)": -0.21, "rev-vdW-DF2": -0.24, "RPBE": 0.26, "ωB97M-V on a cluster": -0.21}, "agreement": "The slab's 3 methods with dispersion agree on the sign, and span 0.13 eV, or 38% of r²SCAN+rVV10's value. RPBE, without dispersion, has the opposite sign to r²SCAN+rVV10.", "zero_point_term_to_add_eV": {"r²SCAN+rVV10": 0.02}}, {"quantity": "reaction energy", "definition": "The energy of the products apart less that of the reactants apart. It's negative where the step releases energy. The surface after was relaxed from this path's end, and may not be in its lowest form.", "eV": {"r²SCAN+rVV10": -0.38, "CCSD(T) on a cluster": -0.31, "HSE06-D3(BJ)": -0.27, "rev-vdW-DF2": -0.33, "RPBE": -0.38, "ωB97M-V on a cluster": -0.33}, "agreement": "The slab's 3 methods with dispersion agree on the sign, and span 0.11 eV, or 29% of r²SCAN+rVV10's value. RPBE, without dispersion, has the same sign as r²SCAN+rVV10.", "zero_point_term_to_add_eV": {"r²SCAN+rVV10": -0.05}}, {"quantity": "reaction energy before anything leaves", "definition": "The energy of the path's end less that of the reactants apart.", "eV": {"r²SCAN+rVV10": -0.7, "CCSD(T) on a cluster": -0.5, "HSE06-D3(BJ)": -0.45, "rev-vdW-DF2": -0.54, "RPBE": -0.13, "ωB97M-V on a cluster": -0.53}, "agreement": "The slab's 3 methods with dispersion agree on the sign, and span 0.25 eV, or 36% of r²SCAN+rVV10's value. RPBE, without dispersion, has the same sign as r²SCAN+rVV10.", "zero_point_term_to_add_eV": {"r²SCAN+rVV10": -0.03}}, {"quantity": "desorption energy of what leaves", "definition": "The energy of the products apart less that of the path's end. It includes the surface's relaxation afterwards, and no barrier to it was searched for.", "eV": {"r²SCAN+rVV10": 0.32, "CCSD(T) on a cluster": 0.19, "HSE06-D3(BJ)": 0.18, "rev-vdW-DF2": 0.21, "RPBE": -0.25, "ωB97M-V on a cluster": 0.2}, "agreement": "The slab's 3 methods with dispersion agree on the sign, and span 0.14 eV, or 44% of r²SCAN+rVV10's value. RPBE, without dispersion, has the opposite sign to r²SCAN+rVV10.", "zero_point_term_to_add_eV": {"r²SCAN+rVV10": -0.02}}], "rate_constants": {"about": "log₁₀ of rates in s⁻¹ over one saddle at one site, by harmonic transition-state theory. Each takes its method's energies, and r²SCAN+rVV10's quantum vibrations of the atoms that the zero-point terms cover, with those under 50 cm⁻¹ raised to that. The spread is that of the methods with dispersion. It isn't the whole error, since tunnelling, other paths, anharmonic motion and the other atoms' entropy are left out. None is given where a barrier is too low for the theory, or from a molecule that the method binds by under 3kT. They haven't been checked against measurements, and aren't rates of growth or etching.", "tables": [{"of": "From the gas over the saddle. It's for a free site and an ideal gas at 1 Torr, and holds while adsorbed molecules mostly desorb again. None is given where they would mostly fill the site.", "rates": [{"celsius": 25, "log10_per_second": {"r²SCAN+rVV10": -10.7, "HSE06-D3(BJ)": -16.7, "rev-vdW-DF2": -9.0, "RPBE": -18.8, "ωB97M-V on a cluster": -18.4}, "spread_in_decades": 9.4}, {"celsius": 250, "log10_per_second": {"r²SCAN+rVV10": -5.2, "HSE06-D3(BJ)": -8.6, "rev-vdW-DF2": -4.2, "RPBE": -9.8, "ωB97M-V on a cluster": -9.6}, "spread_in_decades": 5.4}, {"celsius": 600, "log10_per_second": {"r²SCAN+rVV10": -2.0, "HSE06-D3(BJ)": -4.1, "rev-vdW-DF2": -1.4, "RPBE": -4.8, "ωB97M-V on a cluster": -4.6}, "spread_in_decades": 3.2}]}, {"of": "From the path's start over the saddle. The molecule can desorb instead, so this doesn't rank gases by how readily they react.", "rates": [{"celsius": 25, "log10_per_second": {"r²SCAN+rVV10": -4.4, "HSE06-D3(BJ)": -8.2, "rev-vdW-DF2": -0.9, "RPBE": null, "ωB97M-V on a cluster": -9.9}, "spread_in_decades": 9.0}, {"celsius": 250, "log10_per_second": {"r²SCAN+rVV10": 3.1, "HSE06-D3(BJ)": 0.9, "rev-vdW-DF2": 5.1, "RPBE": null, "ωB97M-V on a cluster": 0.0}, "spread_in_decades": 5.1}, {"celsius": 600, "log10_per_second": {"r²SCAN+rVV10": 7.2, "HSE06-D3(BJ)": null, "rev-vdW-DF2": null, "RPBE": null, "ωB97M-V on a cluster": null}}]}, {"of": "Backwards from the path's end over the saddle. The molecule can desorb instead, so this doesn't rank gases by how readily they react.", "rates": [{"celsius": 25, "log10_per_second": {"r²SCAN+rVV10": -11.7, "HSE06-D3(BJ)": -13.5, "rev-vdW-DF2": -7.2, "RPBE": null, "ωB97M-V on a cluster": -16.5}, "spread_in_decades": 9.3}, {"celsius": 250, "log10_per_second": {"r²SCAN+rVV10": -1.4, "HSE06-D3(BJ)": -2.4, "rev-vdW-DF2": 1.2, "RPBE": null, "ωB97M-V on a cluster": -4.1}, "spread_in_decades": 5.3}, {"celsius": 600, "log10_per_second": {"r²SCAN+rVV10": 4.1, "HSE06-D3(BJ)": null, "rev-vdW-DF2": null, "RPBE": null, "ωB97M-V on a cluster": null}}]}]}, "notes": ["A separate search over sites and conformers found no product of this equation alone that lies more than 0.05 eV below this path's.", "CCSD(T) on a cluster gave no energy for the saddle. Its largest single excitations are too strong for one reference to be trusted.", "rev-vdW-DF2's values are less sure, since the program warned of the saddle (changed spin).", "RPBE's values are less sure, since the program warned of the saddle (changed spin)."], "states": {"about": "All of these are r²SCAN+rVV10's, unless a key names another method. An atom's number is its place in the cell, and a bonded neighbour is any atom within about 1.3 times the sum of the covalent radii, which at a saddle can be a mere contact. Energies count from the surface before the step, with any arriving gas far away. An imaginary wavenumber is from DFT's curvature along a direction that the optimiser's model gave, so its size is a lower limit. Stiff vibrations are the harmonic ones above 1300 cm⁻¹, of the atoms around the reacting bonds alone. Bader's charges are left out where their basins were doubtful, and on a slab with covalent bonds between like atoms, where their signs can mislead. Löwdin's are on another scale, and are too positive by the electrons that their orbitals miss, as their mean shows. Atoms' moments are Hirshfeld's. A slab's gap and edges are those of the whole thin slab at its k-points, surface states and underside included, so they aren't the material's own. Those points omit Γ, so they can overstate even the slab's gap, and serve only to compare states. Where a molecule has no bound empty level, its LUMO is a state of its box. The dipole is the whole cell's, and is positive where its positive end is on top.", "in_order": [{"state": "the surface before the step", "is": "a minimum", "bonded_neighbours_Å": {"Si49": "Si41 2.34, Si48 2.34, Si52 2.40"}, "loewdin_charges_e": {"Si49": 0.04, "mean of all atoms": 0.04}, "moments_muB": {"cell": 1.0, "Si49": 0.6}, "gap_eV": {"r²SCAN+rVV10": 1.1, "HSE06-D3(BJ)": 1.44}, "band_edges_from_the_vacuum_eV": {"r²SCAN+rVV10": {"highest_filled": -6.46, "lowest_empty": -5.36}, "HSE06-D3(BJ)": {"highest_filled": -6.73, "lowest_empty": -5.3}}, "dipole_e_Å": -0.89}, {"state": "the arriving gas", "is": "a molecule of C₂F₆", "lengths_Å": {"F80–C81": 1.33}, "stiff_vibrations_per_cm": [1391], "bonded_neighbours_Å": {"F80": "C81 1.33", "C81": "F80 1.33, F82 1.33, F83 1.33, C84 1.55"}, "loewdin_charges_e": {"F80": -0.23, "C81": 0.91, "mean of all atoms": 0.06}, "homo_lumo_gap_eV": {"r²SCAN+rVV10": 9.82, "HSE06-D3(BJ)": 10.66}}, {"state": "the path's start", "is": "a minimum", "energy_eV": -0.34, "lengths_Å": {"Si49–F80": 3.53, "F80–C81": 1.34}, "stiff_vibrations_per_cm": [1388], "bonded_neighbours_Å": {"Si49": "Si48 2.34, Si41 2.34, Si52 2.39", "F80": "C81 1.34", "C81": "F83 1.33, F82 1.33, F80 1.34, C84 1.55"}, "loewdin_charges_e": {"Si49": 0.04, "F80": -0.23, "C81": 0.9, "mean of all atoms": 0.05}, "moments_muB": {"cell": 1.0, "Si49": 0.58}, "gap_eV": {"r²SCAN+rVV10": 1.08, "HSE06-D3(BJ)": 1.42}, "dipole_e_Å": -0.8}, {"state": "the saddle", "is": "a saddle", "energy_eV": 0.73, "lengths_Å": {"Si49–F80": 1.96, "F80–C81": 1.68}, "angles_deg": {"C81–F80–Si49": 157}, "imaginary_wavenumber_per_cm": 676, "stiff_vibrations_per_cm": [1335, 1355], "bonded_neighbours_Å": {"Si49": "F80 1.96, Si41 2.33, Si48 2.33, Si52 2.37", "F80": "C81 1.68, Si49 1.96", "C81": "F82 1.30, F83 1.30, F80 1.68, C84 1.53"}, "loewdin_charges_e": {"Si49": 0.29, "F80": -0.37, "C81": 0.8, "mean of all atoms": 0.05}, "moments_muB": {"cell": 1.0, "Si49": 0.27, "C81": 0.18}, "gap_eV": {"r²SCAN+rVV10": 0.31, "HSE06-D3(BJ)": 0.52}, "dipole_e_Å": -0.49}, {"state": "the path's end", "is": "a minimum", "energy_eV": -0.7, "lengths_Å": {"Si49–F80": 1.6, "F80–C81": 3.0}, "stiff_vibrations_per_cm": [1384], "bonded_neighbours_Å": {"Si49": "F80 1.60, Si48 2.35, Si41 2.35, Si52 2.42", "F80": "Si49 1.60", "C81": "F82 1.32, F83 1.32, C84 1.51"}, "loewdin_charges_e": {"Si49": 0.68, "F80": -0.46, "C81": 0.58, "mean of all atoms": 0.05}, "moments_muB": {"cell": 1.0, "C81": 0.64, "F82": 0.12, "F83": 0.12}, "gap_eV": {"r²SCAN+rVV10": 1.43, "HSE06-D3(BJ)": 1.88}, "dipole_e_Å": -0.95}, {"state": "the surface after the step", "is": "a minimum", "lengths_Å": {"Si49–F80": 1.6}, "bonded_neighbours_Å": {"Si49": "F80 1.60, Si48 2.35, Si41 2.35, Si52 2.42", "F80": "Si49 1.60"}, "loewdin_charges_e": {"Si49": 0.69, "F80": -0.46, "mean of all atoms": 0.04}, "gap_eV": {"r²SCAN+rVV10": 1.42, "HSE06-D3(BJ)": 1.88}, "band_edges_from_the_vacuum_eV": {"r²SCAN+rVV10": {"highest_filled": -6.74, "lowest_empty": -5.32}, "HSE06-D3(BJ)": {"highest_filled": -7.12, "lowest_empty": -5.24}}, "dipole_e_Å": -1.01}, {"state": "the leaving gas", "is": "a molecule of C₂F₅", "stiff_vibrations_per_cm": [1385], "bonded_neighbours_Å": {"C81": "F82 1.32, F83 1.32, C84 1.51"}, "loewdin_charges_e": {"C81": 0.57, "mean of all atoms": 0.06}, "moments_muB": {"molecule": 1.0, "C81": 0.65, "F82": 0.12, "F83": 0.12}, "homo_lumo_gap_eV": {"r²SCAN+rVV10": 3.38, "HSE06-D3(BJ)": 4.39}}]}, "structures": {"about": "Positions in Å of the reacting groups and the atoms that hold them, with the vacuum along +z. The minima and saddles are r²SCAN+rVV10's. The slab is periodic in its plane, so two bonded atoms may be printed a cell apart.", "the path's start": "Si41 4.13 6.74 13.72; Si48 1.41 4.02 13.74; Si49 3.24 4.92 14.89; Si52 4.93 3.22 14.92; F80 1.95 4.34 18.11; C81 1.31 5.45 18.48; F82 1.95 6.50 17.97; F83 1.31 5.53 19.80; C84 -0.15 5.42 17.95; F85 -0.77 4.34 18.38; F86 -0.11 5.40 16.60; F87 -0.80 6.50 18.35", "the saddle": "Si41 4.14 6.74 13.71; Si48 1.41 4.02 13.74; Si49 3.27 4.89 14.83; Si52 4.94 3.22 14.89; F80 2.84 5.44 16.66; C81 2.13 6.35 17.88; F82 2.20 7.56 17.44; F83 2.87 6.15 18.92; C84 0.72 5.75 17.98; F85 0.80 4.55 18.52; F86 0.18 5.66 16.76; F87 -0.05 6.53 18.73", "the path's end": "Si41 4.13 6.74 13.72; Si48 1.41 4.02 13.74; Si49 3.23 4.92 14.93; Si52 4.94 3.21 14.92; F80 2.88 5.29 16.45; C81 1.02 5.73 18.76; F82 1.65 6.85 18.46; F83 0.94 5.55 20.07; C84 -0.29 5.55 18.04; F85 -0.86 4.40 18.39; F86 -0.08 5.54 16.70; F87 -1.14 6.55 18.31"}, "run_times": ["r²SCAN+rVV10 relaxation, with the learned potential PET-MAD choosing the steps, 9 runs (79 to 87 atoms): 50 to 391 s each on 16 vCPUs (AMD EPYC, Intel Xeon).", "r²SCAN+rVV10 single point, with a search for lower electronic states, 12 runs (79 to 87 atoms): 65 to 200 s each on 16 vCPUs (AMD EPYC, Intel Xeon).", "search for the step's paths with the learned potential PET-MAD and D3(BJ) (87 atoms): 585 s on 16 vCPUs (AMD EPYC).", "starts for a second search with the learned potential PET-MAD and D3(BJ) (87 atoms): 219 s on 8 vCPUs (AMD EPYC).", "searches for saddles and their ends with a learned potential, and not DFT (87 atoms): 80 s on one shared H100.", "single points on a second search's paths with the learned potential PET-MAD and D3(BJ) (87 atoms): 64 s on 4 vCPUs (Intel Xeon).", "r²SCAN+rVV10 relaxation of a molecule in the DFT code, with the learned potential PET-MAD choosing the steps, 3 runs (7 to 8 atoms): 18 to 117 s each on 8 vCPUs (AMD EPYC).", "r²SCAN+rVV10 single point of a molecule in the DFT code, with a search for lower electronic states, 3 runs (7 to 8 atoms): 16 to 47 s each on 8 vCPUs (AMD EPYC, Intel Xeon).", "r²SCAN+rVV10 search for saddles and their ends in the DFT code, with the learned potential PET-MAD choosing the steps (87 atoms): 2,009 s on 16 vCPUs (AMD EPYC).", "search for the lowest product with the learned potential PET-MAD and D3(BJ) (87 atoms): 127 s on 16 vCPUs (Intel Xeon).", "first guesses at the step's saddles with the learned potential PET-MAD and D3(BJ) (87 atoms): 198 s on 16 vCPUs (AMD EPYC).", "relaxations with a learned potential, and not DFT (80 atoms): 4 s on one shared H100.", "checks of the proposed structures with the learned potential PET-MAD and D3(BJ) (87 atoms): 59 s on 8 vCPUs (AMD EPYC).", "rev-vdW-DF2 single point of a molecule in the DFT code, with a search for lower electronic states, 2 runs (7 to 8 atoms): 18 s each on 8 vCPUs (AMD EPYC).", "RPBE single point of a molecule in the DFT code, with a search for lower electronic states, 2 runs (7 to 8 atoms): 10 to 12 s each on 8 vCPUs (AMD EPYC).", "HSE06-D3(BJ) single point of a molecule in the DFT code, with a search for lower electronic states (8 atoms): 30 s on 8 vCPUs (AMD EPYC).", "HSE06-D3(BJ) single point of a molecule in the DFT code, with a search for lower electronic states (7 atoms): 10 s on one H200.", "rev-vdW-DF2 single point, with a search for lower electronic states (79 atoms): 54 s on 16 vCPUs (AMD EPYC).", "RPBE single point, with a search for lower electronic states (79 atoms): 59 s on 16 vCPUs (AMD EPYC).", "HSE06-D3(BJ) single point, with a search for lower electronic states (79 atoms): 21 s on one H200.", "rev-vdW-DF2 single points on 4 structures in the DFT code, with a search for lower electronic states (87 atoms): 294 s on 16 vCPUs (AMD EPYC).", "RPBE single points on 4 structures in the DFT code, with a search for lower electronic states (87 atoms): 222 s on 16 vCPUs (AMD EPYC).", "HSE06-D3(BJ) single points on 4 structures in the DFT code, with a search for lower electronic states (87 atoms): 57 s on one H200.", "r²SCAN+rVV10 force constants by finite differences in the DFT code, 5 runs (79 to 87 atoms): 327 to 2,287 s each on 16 vCPUs (AMD EPYC, Intel Xeon).", "r²SCAN+rVV10 force constants by finite differences in the DFT code, 2 runs (7 to 8 atoms): 159 to 209 s each on 8 vCPUs (AMD EPYC).", "single points of a molecule or a capped cluster in HSE06-D3(BJ), ωB97M-V, r²SCAN+rVV10, in a triple-zeta basis, in the DFT code, 7 runs (7 to 21 atoms): 5 to 48 s each on 8 vCPUs (AMD EPYC, Intel Xeon).", "CCSD(T) of a molecule or a capped cluster in a triple-zeta basis, with MP2 in a quadruple-zeta one, in the DFT code, 2 runs (13 to 14 atoms): 52 to 185 s each on 8 vCPUs (AMD EPYC, Intel Xeon).", "CCSD(T) of a molecule or a capped cluster in a triple-zeta basis, with MP2 in a quadruple-zeta one, in the DFT code, 2 runs (7 to 8 atoms): 18 to 105 s each on 16 vCPUs (AMD EPYC).", "CCSD(T) of a molecule or a capped cluster in a triple-zeta basis, with MP2 in a quadruple-zeta one, in the DFT code, 3 runs (21 atoms): 317 to 363 s each on 32 vCPUs (AMD EPYC 9755, Intel Xeon)."]}